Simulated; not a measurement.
{"formula": "CsCoRuCl6", "space_group": "C2", "property": "band gap", "method": {"name": "HSE06, without phonons or spin–orbit coupling", "program": "dft", "known_error": "In our tests on 44 magnetic insulators of 3d metals, HSE06 missed the measured gap, mostly an edge of absorption, by 0.7 eV on average, and was usually too wide."}, "notes": ["Whether the gap is direct is judged in the zone of the magnetic cell, which is twice as large as the crystal's primitive cell and folds its bands.", "An atomic sphere holds only a third to three quarters of a 4d or 5d ion's spin.", "The remaining notes are on the crystal's structure and ground state.", "The crystal's structure is within 0.1 Å of space group P312.", "r²SCAN+U+rVV10 can choose the wrong magnetic order, or give one to a crystal that really has none.", "With a U, an order of the d orbitals can distort a crystal far more than it really does."], "caution": "The crystal's structure or ground state is in some doubt; see the notes after the results.", "values": {"band_gap_eV": 2.11, "gap_type": "direct", "least_direct_gap_eV": 2.11, "sizes_of_the_largest_moments_within_atomic_spheres_μB": {"Co": 2.68, "Ru": 0.75}}, "structure": {"cell": {"a": 6.208, "b": 10.734, "c": 7.843, "beta": 90.43}, "sites": [["Cs", "2a", 0, 0, 0], ["Co", "2b", 0, 0.6695, 0.5], ["Ru", "2b", 0, 0.3339, 0.5], ["Cl", "4c", 0.1301, 0.4979, 0.6767], ["Cl", "4c", 0.1732, 0.1872, 0.6748], ["Cl", "4c", 0.1865, 0.8233, 0.6732]], "relaxed_in": "r²SCAN+U+rVV10 (U = 2.3 eV on Co)", "starting_structure": "a calculated one from the Alexandria database"}, "ground_state": {"method": "r²SCAN+U+rVV10", "program": "dft", "energy_above_hull_meV_per_atom": 57, "band_gap_eV": 0.64, "magnetic_order": "antiferromagnetic", "kind_of_order_is_decided_in_this_method": false}, "notes_on_the_results": {"notes": ["The remaining notes are on the crystal's structure and ground state.", "The crystal's relaxation began in space group P312 with 9 atoms in the primitive cell, and didn't keep that symmetry.", "The magnetic order is undecided, since the lowest states are too close to rank with confidence.", "The gap depends on the order: in r²SCAN+U+rVV10 and on the same k-points, another state, with a net moment of 2.0 μB per formula unit, has a gap that is 0.12 eV narrower.", "The ground state leaves out spin–orbit coupling, which is strong on Ru, and can change or remove the moments, and with them the order and any gap."]}, "run_times": {"this_property": ["HSE06 single point with band energies (18 atoms, 18 k-points, bands at 4 k-points, spin-polarised): 2.8 min on 16 vCPUs (Intel Xeon)."]}}